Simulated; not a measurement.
{"formula": "CaYPt4Si4", "space_group": "P4mm", "property": "electric field gradients and quadrupole couplings", "method": {"name": "r²SCAN", "program": "dft", "known_error": "These runs use's own PAW data, which differ from the ground state's."}, "notes": ["The gradients are for atoms at rest. Vzz is the tensor's principal value of largest size. A coupling is the size of eQVzz/h, for the isotope's tabulated quadrupole moment Q (Stone, IAEA, INDC(NDS)-0833, 2021). A site's number counts its element's sites in the structure's order.", "Spin–orbit coupling is left out, which can move the gradients at and beside Pt. In our tests it moved some heavy elements' by next to nothing, and Bi's in Bi₂Se₃ by over half."], "caution": "Some of these results are doubtful; see the notes after them.", "structure": {"cell": {"a": 4.181, "c": 9.881}, "sites": [["Ca", "1a", 0, 0, 0], ["Y", "1b", 0.5, 0.5, 0.4903], ["Pt", "1a", 0, 0, 0.3749], ["Pt", "1b", 0.5, 0.5, 0.1241], ["Pt", "2c", 0.5, 0, 0.7456], ["Si", "1a", 0, 0, 0.6157], ["Si", "1b", 0.5, 0.5, 0.8793], ["Si", "2c", 0.5, 0, 0.2481]], "relaxed_in": "r²SCAN", "starting_structure": "a calculated one, made by putting other elements into a structure from the Materials Project or the Crystallography Open Database and relaxing it with the learned potential PET-OMat"}, "values": {"sites": {"Ca": {"Vzz_1e21_V_per_m2": 0.95, "asymmetry": 0.0, "isotope": "43Ca", "quadrupole_coupling_size_MHz": 0.939, "highest_NQR_line_MHz": 0.201}, "Y": {"Vzz_1e21_V_per_m2": 3.15, "asymmetry": 0.0}, "Pt1": {"Vzz_1e21_V_per_m2": 1.92, "asymmetry": 0.0, "Vzz_axis": "along c (towards a neighbouring Si)"}, "Pt2": {"Vzz_1e21_V_per_m2": -3.27, "asymmetry": 0.0, "Vzz_axis": "along c (towards a neighbouring Si)"}, "Pt3": {"Vzz_1e21_V_per_m2": 1.21, "asymmetry": 0.28, "Vzz_axis": "at right angles to c"}, "Si1": {"Vzz_1e21_V_per_m2": -0.93, "asymmetry": 0.0}, "Si2": {"Vzz_1e21_V_per_m2": -1.15, "asymmetry": 0.0}, "Si3": {"Vzz_1e21_V_per_m2": -2.73, "asymmetry": 0.09}}}, "ground_state": {"method": "r²SCAN", "program": "dft", "energy_above_hull_meV_per_atom": 0, "magnetic_order": "none"}, "notes_on_the_results": {"notes": ["At Pt1, a coarser mesh of k-points changes the gradient by 5%.", "At Pt3, a coarser mesh of k-points changes the gradient by 10%.", "By Löwdin's projections in the DFT code, Pt1's d orbitals hold 8.93 electrons, and dxy + dx²−y² − (dxz + dyz)/2 − dz² is −0.06, with z along the axis of Vzz; Pt2's d orbitals hold 8.95 electrons, and dxy + dx²−y² − (dxz + dyz)/2 − dz² is −0.03, with z along the axis of Vzz; Pt3's d orbitals hold 9.00 electrons, and dxy + dx²−y² − (dxz + dyz)/2 − dz² is +0.02, with z along the axis of Vzz. These counts move charge from anions to cations, so they compare only between sites with like neighbours, and to about 0.03 electron. A positive imbalance makes Vzz more positive, but uneven p orbitals, which aren't counted, often outweigh it.", "The gradient at Pt1, Pt2 and Pt3 is what is left of large parts that cancel.", "At Ca, Y, Si1, Si2 and Si3, a coarser mesh of k-points may change the gradient by up to a quarter, or by 0.04 × 10²¹ V/m² where it is small.", "We haven't compared a gradient at Pt1, Pt2 and Pt3 with measurement, so the known error doesn't cover it."]}, "run_times": {"this_property": ["r²SCAN single point with electric field gradients (10 atoms, 2,352 k-points): 3.4 min on 4 vCPUs (Intel Xeon).", "r²SCAN single point with electric field gradients on a coarser k-mesh as a check (10 atoms, 1,152 k-points): 95 s on 4 vCPUs (Intel Xeon).", "r²SCAN single point (10 atoms, 576 k-points): 39 s on 4 vCPUs (AMD EPYC).", "Together these used 23 vCPU-minutes."]}}